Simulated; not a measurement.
{"formula": "Ba2CoWO6", "space_group": "Fm-3m", "property": "relaxed structure and ground state", "method": {"name": "PBE+U (U = 3.32 eV on Co and 6.2 eV on W)", "program": "dft", "in_general": "The crystal is relaxed with density functional theory in a plane-wave PAW code, using PBE+U, with spin. That is PBE, a GGA functional, with Dudarev's U of 2.4 eV on V, 2.8 eV on Cr, 3.9 eV on Mn, 3.5 eV on Fe, 3.32 eV on Co, 6.2 eV on Ni, 4.38 eV on Mo and 6.2 eV on W. DFT starts from a learned potential's guess (PET-MAD or PET-OMat) where that lies near the starting structure, and from the starting structure too where the guess goes far. A few collinear magnetic orders are tried wherever a moment survives, and the relaxation keeps the starting symmetry unless such an order, or an order of the orbitals, lowers it. All this is at 0 K, for perfectly ordered crystals, without zero-point energy, spin–orbit coupling or long-range dispersion forces. Each U acts on the metal's d orbitals, made orthogonal to its neighbours' orbitals. The values are those that Wang et al. use (2021, Sci. Rep. 11, 15496), but we refitted V's, Cr's and Fe's to measured enthalpies, since theirs act on other orbitals and are too strong on these. With a U the d electrons can settle in several states, so the DFT code searches for the lowest within the cell. Where its orbitals have less symmetry than the crystal, the atoms are free to follow.", "caveats": ["The reference energies of O₂, F₂, Cl₂ and each metal with a U, and most values of U, were fitted to measured formation enthalpies, which may have included this crystal's."]}, "structure": {"cell": {"a": 8.194}, "sites": [["Ba", "8c", 0.25, 0.25, 0.25], ["Co", "4a", 0, 0, 0], ["W", "4b", 0.5, 0.5, 0.5], ["O", "24e", 0.263, 0, 0]], "relaxed_in": "PBE+U (U = 3.32 eV on Co and 6.2 eV on W)", "starting_structure": "a measured one from the Crystallography Open Database", "before_relaxation": {"space_group": "Fm-3m", "cell": {"a": 8.108}, "sites": [["Ba", "8c", 0.25, 0.25, 0.25], ["Co", "4a", 0, 0, 0], ["W", "4b", 0.5, 0.5, 0.5], ["O", "24e", 0.2625, 0, 0]]}}, "values": {"volume_Å3_per_atom": 13.76, "density_g_per_cm3": 7.41, "formation_energy_eV_per_atom": -2.54, "band_gap_eV": 2.52, "least_direct_gap_eV": 2.69, "magnetic_order": "antiferromagnetic", "net_spin_moment_μB_per_formula_unit": 0.0, "largest_atomic_spin_moment_μB": 2.61}, "measured": ["Measured at an unlisted temperature: a = 8.108 Å (Martínez-Lope et al., European Journal of Inorganic Chemistry, page 2463, 2002; COD 4031514). The relaxed volume is 3.2% larger. In the measured cell, the relaxed fractional coordinates put every atom within 0.01 Å of its measured place."], "notes_on_the_results": {"notes": ["Relaxed Ba₂CoWO₆: space group Fm-3m, 10 atoms in the primitive cell, 13.76 Å³ per atom, 7.41 g/cm³", "Neighbours: Ba has 12 O at 2.90 Å [BaO₁₂ cuboctahedron]. Co has 6 O at 2.16 Å [CoO₆ octahedron]. W has 6 O at 1.94 Å [WO₆ octahedron]. O has 1 W at 1.94 Å, 1 Co at 2.16 Å (W–O–Co 180°) and 4 Ba at 2.90 Å. The shortest Ba–Co distance is 3.55 Å and Ba–W 3.55 Å.", "Formation energy: −2.540 eV per atom, from bcc Ba (space group Im-3m), Co's fitted energy, W's fitted energy and O₂'s fitted energy.", "Magnetism: antiferromagnetic, with no net moment. Spins are opposed in half of the Co–Co pairs at 5.79 Å and in all at 8.19 Å. The spins form alternating (111) layers, 4.7 Å apart. The moments within atomic spheres, whose radii are about 0.4 of each atom's shortest bond and so grow with it, are Co ±2.61 μB.", "This is the lowest state found from four collinear starts. On the structure relaxed from parallel spins, rougher runs with fewer k-points give the states these energies in meV per Co, by the share of Co–Co pairs that are opposed: this order (half at 5.79 Å), −8.7; parallel, 0; 2/3 at 5.79 Å, +0.1; no moments, +2091. With each relaxed and with the full k-points, this state lies 8.8 meV per Co below parallel spins. In the list, the state at +2091 is a metal.", "Occupations of the d shells' natural orbitals, out of 1 for each spin, with U = 3.32 eV on Co and 6.2 eV on W: Co, majority 1.00 × 3, 0.99 × 2 and minority 0.99 × 2, 0.12 × 2, 0.05; W, 0.39 × 2, 0.36 × 2, 0.35 in both spins.", "These electrons may settle in several states, and this is the lowest that a search found in this cell. Their orbitals have less symmetry than the starting structure, and the atoms were free to follow. A run that starts from free atoms' orbitals, with high parallel spins, ends instead in a metal. Before any relaxation, that lies 87 meV per atom above the lowest state that a search of the orbitals finds.", "Band gap (PBE+U): 2.52 eV, indirect. The least direct gap is 2.69 eV. That is in the zone of the magnetic cell, which is twice as large as the crystal's primitive cell and folds its bands."]}, "run_times": {"this_calculation": ["PBE+U single point, 21 runs: from 2 s (10 atoms, 50 k-points, light settings) to 67 s (10 atoms, 4×4×4 k-mesh, spin-polarised) on 4 vCPUs, summing to 7.7 min.", "PBE+U search for the lowest filling of the orbitals, 4 runs (spin-polarised, light settings): from 17 s (20 atoms, 15 k-points) to 64 s (10 atoms, 16 k-points) on 4 vCPUs (AMD EPYC), summing to 2.8 min.", "PBE+U relaxation, 3 runs (10 atoms, 4×4×4 k-mesh, spin-polarised): from 15 s (4 steps) to 2.9 min (15 steps) on 4 vCPUs, summing to 4.0 min.", "PBE+U relaxation, 4 runs (spin-polarised): from 8 s (10 atoms, 7×7×7 k-mesh, 2 steps) to 64 s (20 atoms, 200 k-points, 3 steps) on 16 vCPUs (AMD EPYC), summing to 2.4 min.", "PBE+U single point with band energies, 3 runs (20 atoms, 200 k-points, spin-polarised): from 26 s (bands at 11 k-points) to 31 s (bands at 77 k-points) on 16 vCPUs (AMD EPYC), summing to 84 s.", "Together these used 2.0 vCPU-hours."]}}